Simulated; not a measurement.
{"property": "adsorption energy", "adsorbate": "SiCl4", "adsorbate_name": "silicon tetrachloride", "adsorbate_formula": "Cl4Si", "surface": "bare Ru(10-10)", "series": ["Adsorption of the chlorosilanes on bare Ru(10-10), changing the number of Cl", "Adsorption of the compounds MCl4 on bare Ru(10-10), changing the central atom M"], "definition": "The energy of the slab with one adsorbate, less those of the relaxed clean slab and the free adsorbate, so that a negative one means binding. It has no zero-point, thermal or spin–orbit term.", "method": "Plane-wave PAW DFT, with a dipole correction and Gaussian smearing of 0.2 eV, extrapolated to none. r²SCAN+rVV10 relaxed the slabs at a cutoff of 570 eV with a Γ-centred 3×3 mesh. rev-vdW-DF2 and vdW-DF2 each relaxed the lowest structure and its references again, with no search of its own (so a looser form may be lower in it) and with the slab scaled to its own lattice, at 510 eV (570 for vdW-DF2). The free adsorbate is in a box, at Γ with 0.01 eV of smearing. The DFT code's cutoffs are the middle of a smooth edge, and its single points have its search for lower electronic states. The slab's runs have no spin, though r²SCAN+rVV10 would lower the clean one's free energy at this smearing by 0.22 eV by making it magnetic, which is probably an artefact.", "slab": "The slab was cut from the bulk crystal, with 8 atomic layers. The lowest 4 are held at the bulk's places. Its cell has 64 Ru, and one adsorbate on one side, which is 1.09 per nm².", "search": "The learned potential PET-MAD with D3 and another learned potential proposed poses from 208 starts and 48 further moves. DFT took a few steps in 12 trials, and went on to relax 4. The search was for the whole molecule, and didn't look for its reactions, whose products may lie much lower. Starts were put in contact, so a barrier may lie between the gas and a structure here.", "known_errors": "Against 16 measured energies of NH₃ and small organic molecules on Cu, Ag, Au and Pt, r²SCAN+rVV10 failed our check. It missed them by 0.22 eV on average (31% of their mean), always binding too strongly, and changes between like cases by 0.22 eV (42%). The other methods' errors in the energies were 11% in rev-vdW-DF2, 34% in vdW-DF2 and 55% in RPBE (4 cases). None of those adsorbates had Cl or Si. Against the RPA on its own structures, on Cu, Ru, Mo and TiN, r²SCAN+rVV10 bound molecules more strongly by 0.42 eV on average (44%, in 38 cases), and atoms and radicals by 0.45 eV (12%, in 17). rev-vdW-DF2 did so by 21% and 13%. In 70 random cases, two searches that were at least as thorough as this one differed by over 0.05 eV in five (by up to 1.2 eV, or about 50%), and in a sixth only one of them found a minimum with the molecule whole. So a lower structure is missed in a few per cent or more. In 25 cases, 1.3 to 2 times the area moved the energy by 0.02 eV on average (1%), and 0.19 at most. On ten metallic faces two more held layers moved CO's and O's energies by 0.06 eV on average (2%), and by 0.13 at most.", "adsorption_energy_eV": {"r²SCAN+rVV10": -3.04, "rev-vdW-DF2": -2.86, "vdW-DF2": null}, "why_null": {"vdW-DF2": "It didn't keep this form in that functional. It is split into Si (bonded to the surface's Ru) and 4 × Cl (bonded to the surface's Ru). Within the adsorbate 4 Si–Cl bonds opened."}, "agreement": "The 2 functionals agree on the sign. They span 0.18 eV, or 6% of r²SCAN+rVV10's value.", "lower_product_from_another_start": {"about": "So in r²SCAN+rVV10 the whole adsorbate is at best metastable. The barrier to this wasn't calculated and may be high, and other products may lie lower.", "binding": "It is split into Cl2Si (bonded to the surface's Ru) and 2 × Cl (bonded to the surface's Ru). Within the adsorbate 2 Si–Cl bonds opened.", "energy_from_the_same_zero_eV": {"r²SCAN+rVV10": -4.68, "rev-vdW-DF2": -4.26, "vdW-DF2": -2.87}}, "log10_of_the_desorption_rate_per_s": {"about": "Only an estimate, which takes the binding energy for the barrier. Its prefactor of 1e16 per second is assumed, and could be off by two or three powers of ten. Each 0.1 eV of error in the energy is about another, and r²SCAN+rVV10 mostly binds too strongly, so the true rate is probably higher, and may lie outside the range. A reaction may come first.", "150 °C": {"r²SCAN+rVV10": -20, "range_over_the_functionals": [-20, -18]}, "300 °C": {"r²SCAN+rVV10": -11, "range_over_the_functionals": [-11, -9]}}, "in_r²SCAN+rVV10": {"geometry": {"about": "A bond here is a distance within 0.4 Å of the sum of two covalent radii, or 0.3 Å with H.", "binding": "Its Si is bonded to 1 Ru of the surface; 4 of its Cl are each bonded to 1 Ru of the surface.", "bonds_to_the_surface": {"adsorbate Si (which had bonds to 4 Cl) to surface Ru": {"ang": [2.32], "bond_index_ICOBI": [0.62]}, "adsorbate Cl (which had bonds to 1 Si) to surface Ru": {"ang": [2.4, 2.4, 2.4, 2.4], "bond_index_ICOBI": [0.33, 0.33, 0.32, 0.32]}}, "height_of_its_lowest_Si_over_the_outermost_Ru_ang": 1.66, "its_most_changed_bonds_free_and_adsorbed_ang": {"Si–Cl": [[2.022, 2.345], [2.022, 2.341], [2.022, 2.329], [2.022, 2.324]]}, "largest_move_in_the_slab_but_for_H_ang": {"Ru": 0.09}, "shortest_distance_to_its_periodic_images_ang": 5.79}, "parts_of_the_energy_eV": {"straining_the_slab": 0.21, "straining_the_adsorbate": 5.34, "between_its_periodic_images_without_the_slab": 0.0, "joining_the_two_in_those_shapes": -8.59}, "rVV10's_term_within_the_whole_eV": -0.77, "bader_charges_e": {"net_on_the_adsorbate's_atoms": -0.69, "at_its_closest_bonds_before_and_after": {"adsorbate Si (which had bonds to 4 Cl)": [3.03, 1.73], "adsorbate Cl (which had bonds to 1 Si)": [-0.76, -0.6], "surface Ru": [-0.03, -0.21]}}, "dipole_of_the_free_adsorbate_debye": 0.0, "work_function_clean_and_covered_eV": [4.83, 4.9], "d_band_centre_of_the_clean_site_from_the_fermi_level_eV": {"Ru": -1.82}, "vibrations": {"about": "Harmonic and unscaled. The slab is fixed but for atoms bonded to the adsorbate (unless 6.5 or more times as heavy as their partner), so some modes are partly the slab's. The zero-point change is with all of it fixed. The adsorbed list has only modes with over 12% of their kinetic energy on the adsorbate. Modes against the surface are rough, and those under 100 cm⁻¹ aren't listed.", "free_per_cm": [614, 611, 611, 416, 218, 218, 218, 145, 145], "adsorbed_per_cm": [377, 301, 289, 271, 260, 215, 212, 205, 202, 193, 184, 182, 178, 173, 170, 164, 160, 159, 133, 132, 124, 118, 116], "change_of_zero_point_energy_on_adsorption_eV": -0.03}, "structure": {"about": "In Å, from the slab's nearest atom, with z along the outward normal.", "cell_ang": [[10.788, 0.0, 0.0], [-5.394, 8.504, 0.0], [0.0, 0.0, 29.0]], "adsorbate": ["Si 0.00 -0.03 2.32", "Cl -1.56 -1.60 3.02", "Cl -1.56 1.57 3.02", "Cl 1.57 1.57 3.01", "Cl 1.56 -1.60 3.03"], "nearest_atoms_of_the_slab": ["Ru 0.00 0.00 0.00", "Ru 1.40 2.16 0.70", "Ru -1.40 2.16 0.70", "Ru -1.40 -2.17 0.69", "Ru 1.40 -2.17 0.70", "Ru 4.06 2.13 0.62", "Ru -4.06 -2.13 0.62", "Ru -4.06 2.13 0.62", "Ru 4.06 -2.13 0.62", "Ru 2.72 0.00 -0.08", "Ru -2.71 0.00 -0.08"]}}, "as_the_other_functionals_relaxed_it": {"rev-vdW-DF2": {"lattice_longer_by_percent": 0.5, "bond_from_its_Si_to_Ru_ang": 2.35}}, "orbital_levels_from_the_vacuum_eV": {"about": "An empty level within 1.2 eV of the vacuum is left out.", "r²SCAN+rVV10": {"free_adsorbate": {"highest_filled": -8.47, "lowest_empty": -1.39}}}, "runs_below": "They are those on the slab with its adsorbate, and any that ran out of memory. The references' had like inputs, and are left out with their warnings. The first steps were stopped after six on purpose, which the DFT code can call a failure.", "run_times": ["relaxations with a learned potential, and not DFT (69 atoms): 17 s on one shared H100.", "search for poses with the learned potential PET-MAD-S 1.6.0 and D3 (69 atoms): 799 s on 16 vCPUs (AMD EPYC).", "r²SCAN+rVV10 first steps from several poses in the DFT code, 4 runs (69 atoms): 352 to 1,995 s each on 8 vCPUs (AMD EPYC).", "r²SCAN+rVV10 relaxation, 3 runs (69 atoms): 274 to 702 s each on 8 vCPUs (AMD EPYC).", "r²SCAN+rVV10 forces at displaced structures, for vibrations, in the DFT code (69 atoms): 10,250 s on 8 vCPUs (AMD EPYC).", "r²SCAN+rVV10 single point, 2 runs (69 atoms): 534 to 845 s each on 8 vCPUs (AMD EPYC).", "rev-vdW-DF2 relaxation, 2 runs (69 atoms): 195 to 261 s each on 8 vCPUs (AMD EPYC).", "rev-vdW-DF2 single point, 2 runs (69 atoms): 64 to 99 s each on 8 vCPUs (AMD EPYC).", "vdW-DF2 relaxation, 2 runs (69 atoms): 237 to 407 s each on 8 vCPUs (AMD EPYC).", "vdW-DF2 single point, 2 runs (69 atoms): 109 to 127 s each on 8 vCPUs (AMD EPYC)."]}